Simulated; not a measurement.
{"material": "CuAu(101) on Si₃N₄(10−10) (α-silicon nitride structure)", "family": "metal films on covalent crystals", "design": {"metal": "CuAu(101)", "substrate": "alpha-Si3N4(10-10)"}, "interface": "CuAu(101) on Si₃N₄(10−10) (α-silicon nitride structure)", "metal_structure": "L1₀", "model": "A clean film on a clean face, at 0 K. It is strained to a common cell with at least six of its atoms to a layer, and never to a smaller one or a multiple of that, even where the two lattices match, so it usually meets the face at many different sites. The work of adhesion is the work to part them, or twice the metal's surface energy if that is less. The contact angle follows from it by the Young–Dupré equation.", "method": "r²SCAN+rVV10 with PAW, in the DFT code. The learned potential PET-MAD searched for the face's reconstruction and the film's placing, and DFT relaxed the lowest that it found, with the ceramic's lower half held and the film's outer layers rigid. There is no dipole correction. The search had left different reconstructions on the slab's top and its underside, and the film was laid on each. The first is the top's, and the second is the underside's, copied to the top. The work is counted from the more stable interface, which is the first, to the lower of the two bare slabs and of the two free films. The structures, the distances and the work before the sides relax are that interface's. The ceramic's surface energy is that of a slab with the lower of those two reconstructions on both sides, by r²SCAN+rVV10, with its own PAW datasets and a smooth cutoff centred on 510 eV. Each material's crystal, the ceramic's surface energy and the metal's were calculated once beforehand, and aren't among this design's timed runs. The crystals are from the DFT code, and a surface energy whose method isn't given above is from the DFT code.", "check_against_measurements": {"summary": "This method failed its check. The work of adhesion was compared with published wetting, mostly read at second hand. Nearly all is of liquid drops, whose works were divided by 0.78, the median ratio of the liquids' measured tensions to the calculated surface energies. On 27 pairs, changes were 0.65 J/m² off, where 0.45 was allowed and predicting none gives 0.61, and the values were 0.7 J/m² too high on average, perhaps because the measured faces were oxidised. Changes of metal on one crystal were 0.44 off, against 0.70, and changes of crystal 0.92, against 0.36. The angle was not scored, and the height and the barrier are unchecked. Only six of the listed crystals were compared, and no film of Sb, Bi or a compound.", "properties": {}}, "warnings": ["The film is perfectly ordered, and none of its elements is let gather at a face. Its contact angle is only formal."], "caution": "Some of these results are doubtful; see the notes after them.", "work_of_adhesion_J_per_m2": 1.3, "work_to_part_J_per_m2": 1.3, "work_to_part_before_sides_relax_J_per_m2": 2.55, "work_to_part_by_PET_MAD_J_per_m2": null, "given_back_as_sides_relax_J_per_m2": null, "contact_angle_degrees": 94, "metal_surface_energy_J_per_m2": 1.41, "ceramic_surface_energy_mean_of_both_faces_J_per_m2": 2.9, "first_layer_above_highest_ceramic_atom_angstrom": 1.92, "first_layer_to_nearest_ceramic_atom": {"Au–Si": {"least_angstrom": 2.4, "mean_angstrom": 2.94, "film_atoms": 10, "film_atoms_near_the_least": 4, "near_means_within_angstrom": 0.35}, "Au–N": {"least_angstrom": 2.22, "mean_angstrom": 2.96, "film_atoms": 10, "film_atoms_near_the_least": 1, "near_means_within_angstrom": 0.35}, "Cu–Si": {"least_angstrom": 2.24, "mean_angstrom": 2.69, "film_atoms": 10, "film_atoms_near_the_least": 4, "near_means_within_angstrom": 0.35}, "Cu–N": {"least_angstrom": 1.95, "mean_angstrom": 2.55, "film_atoms": 10, "film_atoms_near_the_least": 4, "near_means_within_angstrom": 0.35}}, "in_the_top_angstrom_of_a_cell_of_the_bare_face": "5 N and 3 Si, for the reconstruction under the film", "area_angstrom2": 130.4, "film_principal_strains": [0.024, -0.0134], "angle_as_laid_between_film_shortest_in_plane_bond_and_face_shortest_repeat_degrees": 58.9, "k_mesh": [5, 1, 1], "electron_barrier_with_HSE06_edges_eV": 4.4, "ceramic_HSE06_gap_on_its_mesh_eV": 6.14, "barrier_range_over_the_middle_atoms_eV": 0.6, "barrier_definition": "The bulk's HSE06 conduction edge, lined up on the electrostatic potential at the slab's middle atoms, less the slab's r²SCAN+rVV10 Fermi level. The range is the span of those atoms' line-ups. That span is between single sites of a thin, relaxed slab, and isn't the mean's error. In 173 test designs the innermost atoms alone moved the mean by at most about 0.25 eV.", "crystals": ["Si₃N₄ is indexed in P31c, with a = 7.742 Å, c = 5.614 Å, as DFT relaxed it. It started from the Materials Project's entry mp-2245, which PET-MAD relaxed first.", "CuAu is indexed in P4/mmm, with a = 2.845 Å, c = 3.533 Å, as DFT relaxed it. It started from the Crystallography Open Database's entry 9004223, which PET-MAD relaxed first."], "structure_relaxed_by_PET_MAD": {"cell_angstrom": [[0.0, 5.614, 0.0], [-23.226, 0.0, 0.0], [0.0, 0.0, 31.787]], "elements": ["Si", "Si", "Si", "Si", "Si", "Si", "N", "N", "N", "N", "N", "N", "N", "N", "N", "N", "N", "N", "N", "N", "N", "Si", "Si", "Si", "Si", "Si", "Si", "Si", "Si", "Si", "Si", "Si", "Si", "N", "N", "N", "N", "N", "N", "N", "N", "N", "N", "N", "N", "N", "N", "N", "N", "N", "N", "Si", "Si", "Si", "Si", "Si", "Si", "Si", "Si", "Si", "Si", "Si", "Si", "N", "N", "N", "N", "N", "N", "N", "N", "N", "N", "N", "N", "N", "N", "N", "Si", "Si", "Si", "Si", "Si", "Si", "Si", "Si", "Si", "Si", "Si", "Si", "N", "N", "N", "N", "N", "N", "N", "N", "N", "N", "N", "N", "N", "N", "N", "Si", "Si", "Si", "Si", "Si", "Si", "Si", "Si", "Si", "Si", "Si", "Si", "N", "N", "N", "N", "N", "N", "N", "N", "N", "N", "N", "N", "N", "N", "N", "N", "N", "N", "Si", "Si", "Si", "Si", "Si", "Si", "Si", "Si", "Si", "Si", "Si", "Si", "N", "N", "N", "N", "N", "N", "N", "N", "N", "N", "N", "N", "N", "N", "N", "Si", "Si", "Si", "Si", "Si", "Si", "Cu", "Cu", "Cu", "Cu", "Cu", "Cu", "Cu", "Cu", "Cu", "Cu", "Au", "Au", "Au", "Au", "Au", "Au", "Au", "Au", "Au", "Au", "Cu", "Cu", "Cu", "Cu", "Cu", "Cu", "Cu", "Cu", "Cu", "Cu", "Au", "Au", "Au", "Au", "Au", "Au", "Au", "Au", "Au", "Au", "Cu", "Cu", "Cu", "Cu", "Cu", "Cu", "Cu", "Cu", "Cu", "Cu", "Au", "Au", "Au", "Au", "Au", "Au", "Au", "Au", "Au", "Au", "Cu", "Cu", "Cu", "Cu", "Cu", "Cu", "Cu", "Cu", "Cu", "Cu", "Au", "Au", "Au", "Au", "Au", "Au", "Au", "Au", "Au", "Au"], "positions_angstrom": [[-2.397, 2.64, 6.534], [-10.139, 2.64, 6.534], [-17.881, 2.64, 6.534], [-4.316, 4.49, 6.71], [-12.058, 4.49, 6.71], [-19.801, 4.49, 6.71], [-6.486, 2.674, 5.5], [-14.228, 2.674, 5.5], [-21.97, 2.674, 5.5], [-5.366, 0.078, 5.989], [-13.108, 0.078, 5.989], [-20.85, 0.078, 5.989], [-3.924, 2.968, 5.928], [-11.666, 2.968, 5.928], [-19.408, 2.968, 5.928], [-1.309, 1.409, 6.053], [-9.051, 1.409, 6.053], [-16.793, 1.409, 6.053], [-1.311, 3.94, 6.152], [-9.053, 3.94, 6.152], [-16.796, 3.94, 6.152], [-0.106, 2.694, 6.346], [-7.848, 2.694, 6.346], [-15.59, 2.694, 6.346], [-1.415, 5.501, 6.854], [-9.157, 5.501, 6.854], [-16.899, 5.501, 6.854], [-6.213, 0.022, 7.577], [-13.955, 0.022, 7.577], [-21.697, 0.022, 7.577], [-5.227, 1.82, 6.013], [-12.969, 1.82, 6.013], [-20.711, 1.82, 6.013], [-3.04, 5.444, 7.486], [-10.782, 5.444, 7.486], [-18.524, 5.444, 7.486], [-5.354, 4.26, 8.086], [-13.096, 4.26, 8.086], [-20.838, 4.26, 8.086], [-0.1, 5.583, 8.052], [-7.843, 5.583, 8.052], [-15.585, 5.583, 8.052], [-23.136, 2.735, 8.14], [-7.652, 2.735, 8.14], [-15.394, 2.735, 8.14], [-5.274, 1.491, 8.033], [-13.016, 1.491, 8.033], [-20.758, 1.491, 8.033], [-2.644, 2.432, 8.268], [-10.386, 2.432, 8.268], [-18.128, 2.432, 8.268], [-3.626, 1.061, 8.594], [-11.368, 1.061, 8.594], [-19.11, 1.061, 8.594], [-6.079, 2.876, 8.725], [-13.822, 2.876, 8.725], [-21.564, 2.876, 8.725], [-1.23, 2.677, 9.21], [-8.972, 2.677, 9.21], [-16.715, 2.677, 9.21], [-0.337, 5.523, 9.775], [-8.079, 5.523, 9.775], [-15.822, 5.523, 9.775], [-1.194, 1.302, 10.279], [-8.936, 1.302, 10.279], [-16.678, 1.302, 10.279], [-1.208, 4.09, 10.213], [-8.95, 4.09, 10.213], [-16.693, 4.09, 10.213], [-3.872, 0.802, 10.279], [-11.614, 0.802, 10.279], [-19.356, 0.802, 10.279], [-6.017, 2.644, 10.432], [-13.76, 2.644, 10.432], [-21.502, 2.644, 10.432], [-6.566, 5.425, 10.652], [-14.308, 5.425, 10.652], [-22.05, 5.425, 10.652], [-5.442, 1.1, 10.974], [-13.184, 1.1, 10.974], [-20.926, 1.1, 10.974], [-2.522, 1.1, 11.358], [-10.264, 1.1, 11.358], [-18.006, 1.1, 11.358], [-6.393, 3.907, 11.523], [-14.135, 3.907, 11.523], [-21.878, 3.907, 11.523], [-1.587, 3.88, 11.901], [-9.329, 3.878, 11.897], [-17.075, 3.886, 11.901], [-2.73, 2.613, 12.206], [-10.479, 2.615, 12.197], [-18.218, 2.616, 12.207], [-2.205, 5.412, 12.45], [-9.952, 5.406, 12.442], [-17.705, 5.415, 12.452], [-23.233, 3.57, 12.544], [-7.752, 3.568, 12.541], [-15.497, 3.581, 12.54], [-5.064, 1.307, 12.659], [-12.819, 1.317, 12.652], [-20.554, 1.325, 12.654], [-5.112, 4.107, 12.685], [-12.862, 4.121, 12.678], [-20.595, 4.123, 12.678], [-4.19, 2.732, 13.167], [-11.944, 2.743, 13.145], [-19.681, 2.748, 13.161], [-5.177, 5.531, 13.663], [-12.931, 5.545, 13.655], [-20.662, 5.55, 13.649], [-2.252, 5.546, 14.175], [-9.995, 5.533, 14.164], [-17.749, 5.561, 14.178], [-7.555, 3.892, 14.232], [-15.306, 3.914, 14.226], [-23.038, 3.916, 14.229], [-6.742, 5.435, 14.386], [-14.491, 5.452, 14.396], [-22.224, 5.46, 14.363], [-1.445, 4.124, 14.76], [-9.197, 4.108, 14.756], [-16.942, 4.141, 14.748], [-3.856, 5.554, 14.768], [-11.602, 5.557, 14.746], [-19.361, 5.6, 14.772], [-3.913, 2.761, 14.903], [-11.682, 2.776, 14.87], [-19.415, 2.805, 14.902], [-1.442, 1.348, 14.725], [-9.191, 1.34, 14.695], [-16.939, 1.357, 14.721], [-6.762, 2.623, 15.12], [-14.528, 2.642, 15.115], [-22.236, 2.661, 15.132], [-7.566, 1.092, 15.201], [-15.312, 1.105, 15.227], [-23.026, 1.12, 15.184], [-2.253, 2.751, 15.475], [-10.027, 2.724, 15.426], [-17.746, 2.765, 15.439], [-5.276, 2.744, 16.035], [-13.039, 2.774, 16.005], [-20.76, 2.829, 16.054], [-4.087, 5.502, 16.48], [-11.853, 5.529, 16.444], [-19.582, 5.598, 16.482], [-5.16, 1.221, 16.908], [-12.908, 1.253, 16.858], [-20.609, 1.343, 17.0], [-5.302, 4.289, 16.86], [-13.072, 4.315, 16.846], [-20.789, 4.384, 16.9], [0.015, 0.474, 16.791], [-7.78, 0.476, 16.819], [-15.511, 0.498, 16.87], [-2.042, 2.455, 17.132], [-9.912, 2.42, 17.094], [-17.536, 2.508, 17.099], [-2.678, 5.287, 17.373], [-10.517, 5.306, 17.434], [-18.187, 5.347, 17.367], [-1.538, 0.88, 17.361], [-9.328, 0.882, 17.466], [-17.045, 0.954, 17.499], [-6.3, 5.615, 17.522], [-14.022, 5.656, 17.54], [-21.764, 5.717, 17.582], [-15.876, 7.771, 19.61], [-11.11, 8.369, 18.622], [-6.613, 7.853, 19.654], [-2.05, 8.166, 19.123], [-20.591, 7.597, 19.409], [-15.791, 5.098, 19.612], [-11.065, 5.166, 19.348], [-6.61, 5.092, 19.71], [-2.179, 5.101, 19.319], [-20.596, 4.928, 19.586], [-18.188, 6.435, 19.742], [-13.467, 6.457, 19.747], [-8.82, 6.51, 19.832], [-4.368, 6.53, 19.688], [-22.974, 6.349, 19.674], [-18.082, 9.235, 19.055], [-13.484, 9.242, 19.667], [-8.795, 9.283, 19.647], [-4.385, 9.294, 19.694], [-22.83, 9.148, 19.659], [-17.991, 7.912, 21.786], [-13.385, 7.864, 21.916], [-8.83, 7.918, 21.966], [-4.083, 7.862, 21.887], [-22.676, 7.808, 21.901], [-18.014, 4.854, 21.756], [-13.384, 5.018, 21.935], [-8.818, 4.992, 21.945], [-4.079, 5.069, 21.885], [-22.672, 4.983, 21.914], [-15.688, 6.423, 21.89], [-11.097, 6.444, 21.718], [-6.416, 6.461, 21.921], [-1.753, 6.446, 21.696], [-20.26, 6.369, 21.813], [-15.66, 9.234, 21.81], [-11.113, 9.238, 21.552], [-6.4, 9.263, 21.886], [-1.786, 9.249, 21.628], [-20.321, 9.145, 21.726], [-15.18, 7.834, 24.071], [-10.534, 7.834, 24.071], [-5.889, 7.834, 24.071], [-1.244, 7.834, 24.071], [-19.825, 7.834, 24.071], [-15.18, 5.026, 24.071], [-10.534, 5.026, 24.071], [-5.889, 5.026, 24.071], [-1.244, 5.026, 24.071], [-19.825, 5.026, 24.071], [-17.502, 6.43, 24.071], [-12.857, 6.43, 24.071], [-8.212, 6.43, 24.071], [-3.566, 6.43, 24.071], [-22.148, 6.43, 24.071], [-17.502, 9.237, 24.071], [-12.857, 9.237, 24.071], [-8.212, 9.237, 24.071], [-3.566, 9.237, 24.071], [-22.148, 9.237, 24.071], [-17.007, 7.834, 26.287], [-12.362, 7.834, 26.287], [-7.717, 7.834, 26.287], [-3.072, 7.834, 26.287], [-21.653, 7.834, 26.287], [-17.007, 5.026, 26.287], [-12.362, 5.026, 26.287], [-7.717, 5.026, 26.287], [-3.072, 5.026, 26.287], [-21.653, 5.026, 26.287], [-14.685, 6.43, 26.287], [-10.039, 6.43, 26.287], [-5.394, 6.43, 26.287], [-0.749, 6.43, 26.287], [-19.33, 6.43, 26.287], [-14.685, 9.237, 26.287], [-10.039, 9.237, 26.287], [-5.394, 9.237, 26.287], [-0.749, 9.237, 26.287], [-19.33, 9.237, 26.287]]}, "structure_relaxed_by_DFT": {"cell_angstrom": [[0.0, 5.614, 0.0], [-23.226, 0.0, 0.0], [0.0, 0.0, 31.787]], "elements": ["Si", "Si", "Si", "Si", "Si", "Si", "N", "N", "N", "N", "N", "N", "N", "N", "N", "N", "N", "N", "N", "N", "N", "Si", "Si", "Si", "Si", "Si", "Si", "Si", "Si", "Si", "Si", "Si", "Si", "N", "N", "N", "N", "N", "N", "N", "N", "N", "N", "N", "N", "N", "N", "N", "N", "N", "N", "Si", "Si", "Si", "Si", "Si", "Si", "Si", "Si", "Si", "Si", "Si", "Si", "N", "N", "N", "N", "N", "N", "N", "N", "N", "N", "N", "N", "N", "N", "N", "Si", "Si", "Si", "Si", "Si", "Si", "Si", "Si", "Si", "Si", "Si", "Si", "N", "N", "N", "N", "N", "N", "N", "N", "N", "N", "N", "N", "N", "N", "N", "Si", "Si", "Si", "Si", "Si", "Si", "Si", "Si", "Si", "Si", "Si", "Si", "N", "N", "N", "N", "N", "N", "N", "N", "N", "N", "N", "N", "N", "N", "N", "N", "N", "N", "Si", "Si", "Si", "Si", "Si", "Si", "Si", "Si", "Si", "Si", "Si", "Si", "N", "N", "N", "N", "N", "N", "N", "N", "N", "N", "N", "N", "N", "N", "N", "Si", "Si", "Si", "Si", "Si", "Si", "Cu", "Cu", "Cu", "Cu", "Cu", "Cu", "Cu", "Cu", "Cu", "Cu", "Au", "Au", "Au", "Au", "Au", "Au", "Au", "Au", "Au", "Au", "Cu", "Cu", "Cu", "Cu", "Cu", "Cu", "Cu", "Cu", "Cu", "Cu", "Au", "Au", "Au", "Au", "Au", "Au", "Au", "Au", "Au", "Au", "Cu", "Cu", "Cu", "Cu", "Cu", "Cu", "Cu", "Cu", "Cu", "Cu", "Au", "Au", "Au", "Au", "Au", "Au", "Au", "Au", "Au", "Au", "Cu", "Cu", "Cu", "Cu", "Cu", "Cu", "Cu", "Cu", "Cu", "Cu", "Au", "Au", "Au", "Au", "Au", "Au", "Au", "Au", "Au", "Au"], "positions_angstrom": [[-2.397, 2.64, 6.534], [-10.139, 2.64, 6.534], [-17.881, 2.64, 6.534], [-4.316, 4.49, 6.71], [-12.058, 4.49, 6.71], [-19.801, 4.49, 6.71], [-6.486, 2.674, 5.5], [-14.228, 2.674, 5.5], [-21.97, 2.674, 5.5], [-5.366, 0.078, 5.989], [-13.108, 0.078, 5.989], [-20.85, 0.078, 5.989], [-3.924, 2.968, 5.928], [-11.666, 2.968, 5.928], [-19.408, 2.968, 5.928], [-1.309, 1.409, 6.053], [-9.051, 1.409, 6.053], [-16.793, 1.409, 6.053], [-1.311, 3.94, 6.152], [-9.053, 3.94, 6.152], [-16.796, 3.94, 6.152], [-0.106, 2.694, 6.346], [-7.848, 2.694, 6.346], [-15.59, 2.694, 6.346], [-1.415, 5.501, 6.854], [-9.157, 5.501, 6.854], [-16.899, 5.501, 6.854], [-6.213, 0.022, 7.577], [-13.955, 0.022, 7.577], [-21.697, 0.022, 7.577], [-5.227, 1.82, 6.013], [-12.969, 1.82, 6.013], [-20.711, 1.82, 6.013], [-3.04, 5.444, 7.486], [-10.782, 5.444, 7.486], [-18.524, 5.444, 7.486], [-5.354, 4.26, 8.086], [-13.096, 4.26, 8.086], [-20.838, 4.26, 8.086], [-0.1, 5.583, 8.052], [-7.843, 5.583, 8.052], [-15.585, 5.583, 8.052], [-23.136, 2.735, 8.14], [-7.652, 2.735, 8.14], [-15.394, 2.735, 8.14], [-5.274, 1.491, 8.033], [-13.016, 1.491, 8.033], [-20.758, 1.491, 8.033], [-2.644, 2.432, 8.268], [-10.386, 2.432, 8.268], [-18.128, 2.432, 8.268], [-3.626, 1.061, 8.594], [-11.368, 1.061, 8.594], [-19.11, 1.061, 8.594], [-6.079, 2.876, 8.725], [-13.822, 2.876, 8.725], [-21.564, 2.876, 8.725], [-1.23, 2.677, 9.21], [-8.972, 2.677, 9.21], [-16.715, 2.677, 9.21], [-0.337, 5.523, 9.775], [-8.079, 5.523, 9.775], [-15.822, 5.523, 9.775], [-1.194, 1.302, 10.279], [-8.936, 1.302, 10.279], [-16.678, 1.302, 10.279], [-1.208, 4.09, 10.213], [-8.95, 4.09, 10.213], [-16.693, 4.09, 10.213], [-3.872, 0.802, 10.279], [-11.614, 0.802, 10.279], [-19.356, 0.802, 10.279], [-6.017, 2.644, 10.432], [-13.76, 2.644, 10.432], [-21.502, 2.644, 10.432], [-6.566, 5.425, 10.652], [-14.308, 5.425, 10.652], [-22.05, 5.425, 10.652], [-5.442, 1.1, 10.974], [-13.184, 1.1, 10.974], [-20.926, 1.1, 10.974], [-2.522, 1.1, 11.358], [-10.264, 1.1, 11.358], [-18.006, 1.1, 11.358], [-6.393, 3.907, 11.523], [-14.135, 3.907, 11.523], [-21.878, 3.907, 11.523], [-1.588, 3.879, 11.898], [-9.33, 3.878, 11.894], [-17.076, 3.886, 11.897], [-2.729, 2.611, 12.213], [-10.479, 2.615, 12.198], [-18.215, 2.614, 12.211], [-2.206, 5.412, 12.454], [-9.954, 5.406, 12.444], [-17.708, 5.414, 12.455], [-23.234, 3.572, 12.544], [-7.752, 3.577, 12.545], [-15.498, 3.588, 12.54], [-5.067, 1.305, 12.662], [-12.823, 1.317, 12.654], [-20.556, 1.324, 12.652], [-5.115, 4.106, 12.691], [-12.864, 4.122, 12.679], [-20.593, 4.119, 12.676], [-4.193, 2.73, 13.165], [-11.945, 2.743, 13.137], [-19.68, 2.744, 13.154], [-5.184, 5.531, 13.663], [-12.934, 5.544, 13.652], [-20.66, 5.546, 13.637], [-2.257, 5.541, 14.174], [-9.993, 5.533, 14.162], [-17.748, 5.56, 14.178], [-7.558, 3.896, 14.233], [-15.308, 3.916, 14.222], [-23.036, 3.916, 14.223], [-6.745, 5.438, 14.397], [-14.493, 5.453, 14.4], [-22.222, 5.458, 14.351], [-1.444, 4.125, 14.759], [-9.198, 4.112, 14.765], [-16.943, 4.139, 14.75], [-3.86, 5.553, 14.769], [-11.601, 5.556, 14.74], [-19.364, 5.601, 14.762], [-3.916, 2.763, 14.908], [-11.686, 2.781, 14.864], [-19.419, 2.802, 14.9], [-1.452, 1.342, 14.749], [-9.197, 1.345, 14.695], [-16.943, 1.358, 14.728], [-6.767, 2.628, 15.128], [-14.533, 2.646, 15.118], [-22.237, 2.659, 15.131], [-7.575, 1.099, 15.2], [-15.315, 1.108, 15.222], [-23.02, 1.118, 15.164], [-2.255, 2.763, 15.471], [-10.03, 2.727, 15.42], [-17.747, 2.767, 15.431], [-5.28, 2.749, 16.038], [-13.04, 2.776, 15.996], [-20.76, 2.819, 16.053], [-4.098, 5.501, 16.478], [-11.854, 5.529, 16.433], [-19.589, 5.593, 16.467], [-5.167, 1.22, 16.904], [-12.914, 1.246, 16.827], [-20.618, 1.33, 16.998], [-5.306, 4.289, 16.872], [-13.077, 4.316, 16.846], [-20.789, 4.376, 16.897], [0.026, 0.462, 16.761], [-7.791, 0.504, 16.822], [-15.509, 0.523, 16.873], [-2.01, 2.468, 17.133], [-9.946, 2.405, 17.09], [-17.558, 2.494, 17.102], [-2.675, 5.306, 17.362], [-10.53, 5.312, 17.445], [-18.183, 5.352, 17.336], [-1.52, 0.88, 17.297], [-9.331, 0.884, 17.499], [-17.039, 0.949, 17.534], [-6.322, 5.623, 17.527], [-14.021, 5.67, 17.535], [-21.778, 5.7, 17.59], [-15.882, 7.827, 19.59], [-11.066, 8.458, 18.621], [-6.593, 7.831, 19.576], [-2.028, 8.172, 19.102], [-20.542, 7.692, 19.392], [-15.807, 5.042, 19.597], [-11.069, 5.21, 19.339], [-6.584, 5.072, 19.686], [-2.165, 5.103, 19.278], [-20.542, 4.905, 19.564], [-18.173, 6.454, 19.77], [-13.507, 6.442, 19.747], [-8.825, 6.509, 19.851], [-4.338, 6.51, 19.713], [-22.922, 6.384, 19.684], [-18.118, 9.246, 18.92], [-13.494, 9.227, 19.649], [-8.774, 9.28, 19.694], [-4.353, 9.269, 19.713], [-22.824, 9.192, 19.673], [-18.084, 7.913, 21.831], [-13.458, 7.854, 21.898], [-8.924, 7.91, 21.972], [-4.155, 7.857, 21.904], [-22.778, 7.815, 21.897], [-18.095, 4.821, 21.728], [-13.466, 5.016, 21.925], [-8.923, 5.002, 21.957], [-4.165, 5.063, 21.898], [-22.786, 5.006, 21.925], [-15.777, 6.422, 21.831], [-11.162, 6.437, 21.69], [-6.464, 6.458, 21.87], [-1.829, 6.458, 21.618], [-20.317, 6.36, 21.76], [-15.717, 9.229, 21.787], [-11.181, 9.228, 21.472], [-6.47, 9.247, 21.816], [-1.857, 9.263, 21.576], [-20.414, 9.137, 21.719], [-15.142, 7.836, 24.014], [-10.496, 7.836, 24.014], [-5.851, 7.836, 24.014], [-1.206, 7.836, 24.014], [-19.787, 7.836, 24.014], [-15.142, 5.029, 24.014], [-10.496, 5.029, 24.014], [-5.851, 5.029, 24.014], [-1.206, 5.029, 24.014], [-19.787, 5.029, 24.014], [-17.464, 6.433, 24.014], [-12.819, 6.433, 24.014], [-8.174, 6.433, 24.014], [-3.529, 6.433, 24.014], [-22.11, 6.433, 24.014], [-17.464, 9.24, 24.014], [-12.819, 9.24, 24.014], [-8.174, 9.24, 24.014], [-3.529, 9.24, 24.014], [-22.11, 9.24, 24.014], [-16.969, 7.836, 26.23], [-12.324, 7.836, 26.23], [-7.679, 7.836, 26.23], [-3.034, 7.836, 26.23], [-21.615, 7.836, 26.23], [-16.969, 5.029, 26.23], [-12.324, 5.029, 26.23], [-7.679, 5.029, 26.23], [-3.034, 5.029, 26.23], [-21.615, 5.029, 26.23], [-14.647, 6.433, 26.23], [-10.002, 6.433, 26.23], [-5.356, 6.433, 26.23], [-0.711, 6.433, 26.23], [-19.292, 6.433, 26.23], [-14.647, 9.24, 26.23], [-10.002, 9.24, 26.23], [-5.356, 9.24, 26.23], [-0.711, 9.24, 26.23], [-19.292, 9.24, 26.23]]}, "notes_on_the_results": {"warnings": ["The film lies on a reconstruction that, when bare, is 0.28 J/m² above the other. The work to part assumes that the face has time to rebuild as it's bared, and would be 1.58 J/m² if it hadn't. A film that is laid cold may stay on the lower reconstruction, where it takes 0.86 J/m² to part.", "The face's reconstructions come from short searches, so the film or the bare face may prefer yet another."], "why_null": "work_to_part_by_PET_MAD_J_per_m2 and given_back_as_sides_relax_J_per_m2 weren't calculated for the slabs that give the work to part."}, "run_times": ["search of a film's placings with PET-MAD (248 atoms): 363 s on 16 vCPUs (AMD EPYC).", "r²SCAN+rVV10 relaxation of a slab, 5 runs (80 to 248 atoms): 158 to 2,511 s each on 16 vCPUs (AMD EPYC, Intel Xeon).", "r²SCAN+rVV10 single point of a bare slab, 2 runs (168 atoms): 41 to 93 s each on 16 vCPUs (AMD EPYC, Intel Xeon).", "r²SCAN+rVV10 single point of a bare film in the DFT code, 2 runs (80 atoms): 75 to 96 s each on 16 vCPUs (AMD EPYC, Intel Xeon).", "r²SCAN+rVV10 single point of a joined cell, 2 runs (248 atoms): 94 to 252 s each on 32 vCPUs (AMD EPYC, Intel Xeon).", "r²SCAN+rVV10 single point of a crystal (28 atoms): 23 s on 16 vCPUs (Intel Xeon).", "HSE06 single point of a crystal (28 atoms): 81 s on 16 vCPUs (Intel Xeon).", "search of a film's placings with PET-MAD (248 atoms): 332 s on 16 vCPUs (AMD EPYC).", "r²SCAN+rVV10 relaxation of a joined cell (248 atoms): 696 s on 32 vCPUs (Intel Xeon).", "r²SCAN+rVV10 relaxation of a bare slab, 2 runs (168 atoms): 215 to 704 s each on 16 vCPUs (AMD EPYC).", "r²SCAN+rVV10 relaxation of a bare film in the DFT code, 2 runs (80 atoms): 302 to 354 s each on 16 vCPUs (AMD EPYC, Intel Xeon)."]}